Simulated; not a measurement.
{"step": "NO* → N* + O*", "face": "Mo(110)", "about": "Part of a network of reactions for the thermal atomic layer deposition of Mo on itself. The slab was cut from the crystal at rev-vdW-DF2's lattice (a = 3.149 Å), and is 6.7 Å thick, with its lowest 50% of atoms held. In rev-vdW-DF2's tests of this slab with Cl, CO and an adatom, a finer k-mesh than the energies' moved an energy of adsorption by up to 0.03 eV (1.5%), a wider cell (where the site was the same) by 0.02 eV (0.8%), and more held layers by 0.02 eV (0.9%), where the percentages are of those energies' mean size. ", "method": "Plane-wave PAW DFT in our DFT code. rev-vdW-DF2 made the structures and vibrations, from starts that learned potentials proposed, and r²SCAN+rVV10, optB88-vdW and RPBE are single points on those structures. optB88-vdW is close kin to rev-vdW-DF2, so their agreement shows little, and RPBE has no dispersion, so it binds large fragments too weakly. A star marks what is adsorbed. Each fragment is alone in its cell on a clean face, where a film that grows is crowded and rough. Energies are electronic, with no zero-point energy unless they say so. The slab is Mo64, with its lowest 32 atoms held, in a cell of 1.12 nm² by 22.5 Å, with a dipole correction. Its k-mesh is 2×2 shifted for structures and 3×3 for energies, which are extrapolated from a Gaussian smearing of 0.2 eV. Each energy had a search for lower electronic states. rev-vdW-DF2's also tested for a magnet, and the other methods have spin only where it found one. Wavenumbers are with the slab held still, so by the reduced mass the stretch of a bond to one of its atoms is too low, by up to about half where that atom is much the lighter. Reactants and products are each at their lowest found, and apart, from runs that aren't among those timed here. Atoms count as bonded within 1.22 times the sum of their covalent radii plus 0.1 Å, and hollows of different stacking aren't told apart.", "search": "The learned potential PET-MAD began 18 scans and 40 guesses with the bonds half made, and refined the lowest, which it also tried at 24 other places. DFT tried 1 of the lowest paths, and a lower one may exist. Moves between sites and conformers are taken to be faster than the step. One calculator jumped between all these structures, which is the likely cause of any warning on its trajectory's energy.", "known_errors": ["Against 15 barriers of small molecules on Ru, Rh, Ir and NiAl, derived from measurements (three are those of functionals that match molecular beams, one of them RPBE), the mean absolute error was 0.41 eV (46% of the mean size) in rev-vdW-DF2, 0.50 (55%) in r²SCAN+rVV10, 0.35 (39%) in optB88-vdW and 0.16 (18%) in RPBE. On average rev-vdW-DF2 put the 7 from the gas 0.56 eV (77%) too low, the 5 splittings on the surface 0.29 eV (31%) too low and the 3 recombinations 0.28 eV (22%) too high. In rev-vdW-DF2, 29 differences between them of over 0.2 eV (0.87 on average) were 58% off, and 86% had the right sign. So rev-vdW-DF2 missed our pass mark (0.2 eV and 25%, with differences under 50% off and 85% right in sign). RPBE met it. Trends between faces are barely tested. No measured case had a halogen, a precursor or a large ligand, or was on Mo or a silicide.", "A random 162 steps were searched again on PET-MAD alone, about three times as hard and from another seed. In rev-vdW-DF2 its top was over 0.1 eV lower (about 14% of a typical barrier) in 24, and that much higher in 11. Only 10 of the lower ones were converged saddles that lead to the products, and those were at most 0.5 eV lower.", "As a test of the program alone, VASP made r²SCAN+rVV10 single points on the same structures for 1099 steps of smaller fragments without spin. Its barriers differed from our DFT code's by a mean 0.004 eV (0.6% of their mean size), and by at most 0.03."], "outcome": "In DFT a rough band between a minimum of the reactants and one of the products showed no saddle above both, so the top is the highest minimum on it.", "top_above_the_reactants_eV": {"rev-vdW-DF2": 0.0, "r²SCAN+rVV10": 0.0, "optB88-vdW": 0.0, "RPBE": 0.0, "range": "0.00 eV, of values near zero (0.00 eV without RPBE)"}, "reaction_energy_eV": {"rev-vdW-DF2": -3.16, "r²SCAN+rVV10": -3.37, "optB88-vdW": -3.22, "RPBE": -3.12, "range": "0.25 eV, 8% of their mean size (0.21 eV without RPBE)", "signs": "agree"}, "rates": {"about": "By transition-state theory, at kT/h over the highest in free energy of the top and the two sides, with no tunnelling, diffusion or count of equivalent paths. Where two fragments meet, a constant is per site, and is to be multiplied by both coverages. The adsorbate's atoms vibrate harmonically on a rigid slab, with imaginary modes and those under 50 cm⁻¹ raised to that, which understates the entropy of what is loosely bound.", "°C": [200, 300, 400], "forward": {"rev-vdW-DF2_zero_point_change_to_the_top_eV": 0.0, "rev-vdW-DF2_prefactor_over_the_top_at_300_°C_per_s": "1.2e+13", "log10_rate_constant_per_s": {"rev-vdW-DF2": [13.0, 13.1, 13.1], "r²SCAN+rVV10": [13.0, 13.1, 13.1], "optB88-vdW": [13.0, 13.1, 13.1], "RPBE": [13.0, 13.1, 13.1], "range": [0.0, 0.0, 0.0], "range_without_RPBE": [0.0, 0.0, 0.0]}}, "backward": {"rev-vdW-DF2_zero_point_change_to_the_top_eV": 0.0, "rev-vdW-DF2_prefactor_over_the_top_at_300_°C_per_s": "1.7e+13", "log10_rate_constant_per_s": {"rev-vdW-DF2": [-20.5, -14.5, -10.3], "r²SCAN+rVV10": [-22.7, -16.3, -11.9], "optB88-vdW": [-21.1, -15.0, -10.7], "RPBE": [-20.1, -14.2, -10.0], "range": [2.6, 2.1, 1.9], "range_without_RPBE": [2.2, 1.8, 1.6]}}}, "in_rev-vdW-DF2": {"apart": {"NO*": "N to 3 Mo; O to 2 Mo", "N*": "N to 3 Mo", "O*": "O to 3 Mo"}, "along_the_path": {"before": {"eV_against_the_top_on_the_structures_mesh": 0.0, "parting_N1–O2_Å": 1.47, "bonded": "N to 3 Mo; O to 2 Mo"}, "top": {"eV_against_the_top_on_the_structures_mesh": 0.0, "parting_N1–O2_Å": 1.47, "bonded": "N to 3 Mo; O to 2 Mo"}, "after": {"eV_against_the_top_on_the_structures_mesh": -3.03, "parting_N1–O2_Å": 2.88, "bonded": "N to 3 Mo; O to 3 Mo"}}, "at_the_top": {"bonds_to_the_slab_Å": {"N1–Mo(s)": [1.99, 2.13, 2.23], "O2–Mo(s)": [2.05, 2.25]}, "own_bonds_Å": {"N1–O2": 1.47}, "bader_charge_e": -1.42, "bader_charges_e": {"N1": -0.73, "O2": -0.69}, "work_function_eV": {"clean": 4.84, "with_it": 4.97}, "d_band_centre_of_the_bonded_atoms_when_clean_eV": -0.21, "largest_move_of_a_slab_atom_Å": 0.12, "wavenumbers_cm-1": "194 263 345 390 520 648", "structure_Å": "N1 0.00 0.00 1.24; O2 -0.51 1.33 1.63; Mo(s) -1.24 -0.96 0.02; Mo(s) 1.59 -0.86 0.10; Mo(s) 0.72 1.75 0.05; Mo(s) -2.10 1.75 0.10"}}, "run_times": ["a search for a fragment's poses with the learned potential PET-MAD (66 atoms): 90 s on 16 vCPUs (AMD EPYC).", "a search for a step's saddles with the learned potential PET-MAD (66 atoms): 238 s on 16 vCPUs (AMD EPYC).", "rev-vdW-DF2 search for a saddle and its ends in our DFT code, with the learned potential PET-MAD choosing the steps (66 atoms): 476 s on 16 vCPUs (AMD EPYC).", "rev-vdW-DF2 relaxation of a slab in our DFT code (64 atoms): 29 s on 16 vCPUs (AMD EPYC).", "rev-vdW-DF2 single point on a slab in our DFT code, with a search for lower electronic states, 3 runs (64 to 66 atoms): 19 to 266 s each on 16 vCPUs (AMD EPYC).", "r²SCAN+rVV10 single point on a slab in our DFT code, with a search for lower electronic states, 2 runs (64 to 66 atoms): 123 to 142 s each on 16 vCPUs (AMD EPYC).", "optB88-vdW single point on a slab in our DFT code, with a search for lower electronic states, 2 runs (64 to 66 atoms): 37 to 39 s each on 16 vCPUs (AMD EPYC).", "RPBE single point on a slab in our DFT code, with a search for lower electronic states, 2 runs (64 to 66 atoms): 28 to 32 s each on 16 vCPUs (AMD EPYC).", "rev-vdW-DF2 force constants of an adsorbate by finite differences in our DFT code (66 atoms): 128 s on 16 vCPUs (AMD EPYC)."]}